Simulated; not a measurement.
{"formula": "RbDyO2", "space_group": "R-3m", "property": "point defect", "of": {"defect": "C on O's site"}, "method": {"name": "r²SCAN supercell at one k-point, searched from several starting structures in PBEsol, relaxed in VASP, given its energies by single points in our DFT code, corrected for its size, and set against HSE06's band edges", "program": "VASP 6.6.1 for the supercells' structures, with our DFT code for their energies, our DFT code for the band edges and the permittivity, our DFT code for the search for higher spins, and pydefect 0.10.1 for the correction", "known_error": "Twenty-four acceptors' levels were 0.26 eV from measured ones on average, and mostly too deep; formation energies were 0.5 eV off for Schottky and Frenkel pairs, nearly all in halides, and a like calculation of neutral oxygen vacancies was 0.8 eV off. All those tests but the oxygen vacancies' had VASP's energies for the supercells, and not our DFT code's. For those energies the cells weren't relaxed again in our DFT code, which would usually change the energies only slightly. A capture's relaxation and emission peak are more sensitive to that."}, "notes": ["Charges from +4 to −2 were calculated, in a supercell of 48 atoms whose images lie 9.7 Å apart. There, at one mean-value k-point, away from Γ, VASP relaxed 24 defect structures with PBEsol, and then, with r²SCAN, the best at each charge that the defect held. A relaxation stops, often at its first step in the second functional, once it is predicted to gain under 4 meV more in the first or 8 meV in the second, and that gain is counted. One that runs out of steps may have up to 50 meV left. The size correction (after Kumagai and Oba) uses a static permittivity of 10.0 to 17.0 by axis.", "Aligned by the mean electrostatic potential, HSE06's valence-band top lies 0.72 eV below r²SCAN's, and its conduction-band bottom 0.27 eV above r²SCAN's, whose gap is 4.08 eV with the supercell's settings. The 4f electrons of Dy are held in the core, so any band edge, level or trapping that they would bring is left out. Unless it is said below, a deep level stays put while those edges move, so its depth changes by that edge's shift.", "The remaining notes are on the crystal's structure and ground state.", "Dy is calculated as trivalent, with its 4f electrons held in the core, so their moment and levels are left out. Its PAW file is pslibrary's, regenerated with an added f projector that was set by agreement with VASP.", "The gap in r²SCAN is usually too narrow, but the 4f levels that are left out, above all Pr's and Tb's, can really lie inside a wide gap, and make the real one narrower still."], "caution": "Some of these results are doubtful; see the notes after them.", "values": {"host_band_gap_eV": 5.08, "stable_charges": [4, 0, -1, -2], "further_charges_may_be_stable": true, "transition_levels": [{"charges": "+4/0", "above_valence_band_eV": 2.24, "below_conduction_band_eV": 2.83}, {"charges": "0/-1", "above_valence_band_eV": 3.42, "below_conduction_band_eV": 1.65}, {"charges": "-1/-2", "above_valence_band_eV": 4.11, "below_conduction_band_eV": 0.97}], "formation_energy_with_fermi_level_at_valence_band_top_eV": {"+4": -4.16, "+3": null, "+2": null, "+1": 2.74, "0": 4.81, "-1": 8.23, "-2": 12.34}, "formation_energy_with_fermi_level_in_mid_gap_eV": 4.81, "growth_for_these_energies": {"favours_the_defect": "most", "chemical_potentials_from_elements_at_0_K_eV": {"C": -0.07, "O": -4.25}, "in_equilibrium_with": ["elemental Rb", "solid Dy₂O₃ from the Materials Project", "solid RbC₈ from the Materials Project"]}, "unpaired_electrons": {"+4": 0, "0": 2, "-1": 1, "-2": 0}}, "structure": {"cell": {"a": 3.478, "c": 19.527}, "sites": [["Rb", "3a", 0, 0, 0], ["Dy", "3b", 0, 0, 0.5], ["O", "6c", 0, 0, 0.2253]], "relaxed_in": "r²SCAN", "starting_structure": "a measured one from the Crystallography Open Database"}, "ground_state": {"method": "r²SCAN", "program": "our DFT code", "energy_above_hull_meV_per_atom": 0, "magnetic_order_without_4f_moments": "none"}, "notes_on_the_results": {"notes": ["The formation energies and levels are from single points in our DFT code with r²SCAN, at the same k-point, on the structures that VASP relaxed: the perfect cell's and the defect's at charges of +4, +3, +2, +1, 0, −1 and −2, and also as the trapped hole distorts it. The elements' energies are our DFT code's too, as the chemical potentials are. The structures, the spins, the orbitals that decide which states count and the relaxation that follows a capture are VASP's. So are r²SCAN's own gap and band edges above. Our DFT code holds the 4f electrons of Dy in the core too, with an f projector that was set by agreement with VASP.", "The level (+4/0) takes more than one electron at once, but a charge between may be stable, so a negative U isn't shown.", "At a charge of −2, it has 3 Dy at 2.29 Å and 3 Rb at 2.90 Å, where O had 3 Dy at 2.31 Å and 3 Rb at 2.91 Å. At a charge of −1, with one unpaired electron and 77% of the atoms' spin on one C and one Dy, it has 3 Dy at 2.30 to 2.40 Å and 3 Rb at 2.85 to 2.91 Å, where O had 3 Dy at 2.31 Å and 3 Rb at 2.91 Å. At a charge of 0, with two unpaired electrons and 59% of the atoms' spin on one C, it has 3 Dy at 2.48 Å and 3 Rb at 2.84 to 2.89 Å, where O had 3 Dy at 2.31 Å and 3 Rb at 2.91 Å. At a charge of +4, it has 3 O at 1.44 Å and 3 Dy at 2.44 Å, where O had 3 Dy at 2.31 Å and 3 Rb at 2.91 Å (of which 3 Rb are now 4.51 to 4.55 Å away), and lies 1.9 Å off the site.", "Where a closed shell's last filled and first empty orbitals lay close in energy and were at least partly localised, our DFT code relaxed it in r²SCAN both without spin and as a triplet. For the charge of +2, where they lay 0.72 eV apart, the triplet was then relaxed in VASP too, and there it lies 0.36 eV lower than the closed shell, and so takes its place. No state with opposed spins and no net moment was sought.", "O₂ is taken as no richer than at 1000 K and 1 bar, and all else is at 0 K. With the Fermi level near enough to the valence-band top its energy is below zero, so it would form until it had pushed the Fermi level back.", "The size correction reaches 2.4 eV, so the energy at a charge of +4 is less sure. No charge more positive than +4 was calculated, though it may reach one, so a level may be missing, and the formation energy too high. Each charge's spin was chosen at a k-point that splits degenerate levels, and in PBEsol unless another came close there or a triplet was run as above, so a higher one may be the true one. Only the nearest neighbours are listed, so longer bonds may be left out. HSE06 often makes so wide a gap too narrow, by a few tenths of an eV or, in the widest, by over 2 eV, so levels may lie further from one edge or both than is given, and one just inside the true gap may be missed. The edges' error also passes into the formation energies of charged states, and of those with a shallow or localised carrier.", "Another form of this crystal is 2 meV per atom lower, so this one may be unstable to a distortion that this supercell can't hold.", "With two or more holes, this defect may have a lower structure than the search found, since the atoms around it can then bond or move in more ways than were tried. So the values that this is likeliest to change aren't given, and the others are for the structures that were found."]}, "run_times": {"this_property": ["Our DFT code, r²SCAN single point (4 atoms, 196 k-points): 5 s on 4 vCPUs (AMD EPYC).", "Our DFT code, HSE06 single point with band energies (4 atoms, 81 k-points, bands at 2 k-points): 19 s on 16 vCPUs (AMD EPYC).", "Our DFT code, r²SCAN single point with band energies (4 atoms, 432 k-points, bands at 4 k-points): 7 s on 4 vCPUs (AMD EPYC).", "Our DFT code, r²SCAN DFPT Γ-point phonons, permittivity and Born charges with their ground state (4 atoms, 196 k-points, 256-point k-mesh for the field's response in a reduced basis, 672-point k-mesh for the sum of the electric susceptibility): 99 s on 4 vCPUs (Intel Xeon 6975P-C).", "pydefect, finite-size charge corrections, 34 runs: 1 to 4 s each on 4 vCPUs, summing to 84 s.", "Our DFT code, r²SCAN relaxation of a supercell's atoms, to compare its spins, 2 runs (48 atoms, 1 k-point): 72 s (2 steps) and 4.9 min (spin-polarised, 4 steps) on 4 vCPUs (Intel Xeon).", "Our DFT code, r²SCAN single point, 9 runs (48 atoms, 1 k-point): from 7 s (charged cell) to 19 s (spin-polarised, charged cell) on 16 vCPUs (Intel Xeon), summing to 1.9 min.", "Our DFT code, r²SCAN single point with band energies (4 atoms, 432 k-points, bands at 22 k-points): 13 s on 16 vCPUs (Intel Xeon).", "Its runs, timed or not, include those on the perfect crystal, and any on an element, but not those behind its hull of competing phases."]}}